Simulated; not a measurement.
{"formula": "AgBiSe2", "space_group": "R-3m", "property": "point defect", "of": {"defect": "Bi vacancy"}, "method": {"name": "r²SCAN supercell at one k-point, searched from several starting structures in PBEsol, corrected for its size, and set against HSE06's band edges", "program": "VASP 6.6.1, with our DFT code for the band edges and the permittivity, and pydefect 0.10.1 for the correction", "known_error": "This sort of defect wasn't checked systematically, but donors' levels deeper than 0.1 eV were 0.4 eV from measured ones on average, and anion vacancies' 0.6 eV; formation energies were 0.5 eV off for Schottky and Frenkel pairs, nearly all in halides, and a like calculation of neutral oxygen vacancies was 0.8 eV off."}, "notes": ["Charges from +1 to −3 were calculated, in a supercell of 48 atoms whose images lie 10.9 Å apart. There, at one mean-value k-point, away from Γ, VASP relaxed 18 defect structures with PBEsol, and then, with r²SCAN, the best at each charge that the defect held. A relaxation stops, often at its first step in the second functional, once it is predicted to gain under 4 meV more in the first or 8 meV in the second, and that gain is counted. One that runs out of steps may have up to 50 meV left. The size correction (after Kumagai and Oba) uses a static permittivity of 41 to 105 by axis.", "Only the nearest neighbours are listed, so longer bonds may be left out.", "The remaining notes are on the crystal's structure and ground state.", "A measured crystal that otherwise matches it is reported with a distortion to a lower symmetry, which the calculated one lacks.", "r²SCAN puts Cu's and Ag's filled d levels too high, so such a compound's gap is typically 0.6 to 1.1 eV too narrow, and can close.", "With spin–orbit coupling a gap in r²SCAN is usually too narrow, so it needn't be nearer the real one than the gap without."], "caution": "Some of these results are doubtful; see the notes after them.", "structure": {"cell": {"a": 4.172, "c": 19.783}, "sites": [["Ag", "3a", 0, 0, 0], ["Bi", "3b", 0, 0, 0.5], ["Se", "6c", 0, 0, 0.2538]], "relaxed_in": "r²SCAN", "starting_structure": "a calculated one from the Materials Project"}, "values": {"stable_charges": null, "transition_levels": null, "formation_energy_with_fermi_level_at_valence_band_top_eV": null, "formation_energy_with_fermi_level_in_mid_gap_eV": null}, "ground_state": {"method": "r²SCAN", "program": "our DFT code", "energy_above_hull_meV_per_atom": 0, "magnetic_order": "none"}, "notes_on_the_results": {"notes": ["The band edges are HSE06's, by our DFT code, 0.7 eV apart. Aligned by the mean electrostatic potential, HSE06's valence-band top lies 0.24 eV below r²SCAN's, and its conduction-band bottom level with r²SCAN's, whose gap is 0.48 eV with the supercell's settings. These values leave out spin–orbit coupling, which narrows the ground state's gap by 0.27 eV. Unless it is said below, a deep level stays put while those edges move, so its depth changes by that edge's shift.", "The defect's levels aren't settled, since the perfect crystal itself gains by the distortion that the defect sets off.", "What follows is what came out all the same, and none of it is settled. Started from the distortion around one of the defect's states, the perfect supercell falls by 0.13 eV in PBEsol, and each state's energy may hold a gain of that kind. As the Fermi level rises through the gap, the defect's charge goes from +1 to −3. (+1/−3) lies 0.03 eV above the valence-band top and 0.69 eV below the conduction-band bottom. It takes more than one electron at once, but there the charge 0 lies 0.08 eV higher by a hydrogen-like estimate, −1 lies 0.05 eV higher by a hydrogen-like estimate and −2 lies 0.02 eV higher by a hydrogen-like estimate, so near that a negative U isn't shown.", "At a charge of −3, its 6 nearest Se (at first 2.96 Å away) move about 0.15 Å outwards. At a charge of +1, one Se atom nearby moves 2.6 Å, into the empty site, and then has 2 Se at 2.39 to 2.42 Å.", "At a charge of −1 it can rearrange, but the best such structure that was found misses being stable by 0.35 eV where it comes nearest: one Se atom nearby moves 1.1 Å towards the site, and then has 1 Se at 2.45 Å, 1 Ag at 2.78 Å and 1 Bi at 2.94 Å, while one other Se atom moves 0.9 Å towards the site.", "Formation energy, not settled: −0.04 eV with the Fermi level in mid-gap (0.92 eV at the valence-band top and −1.12 eV at the conduction-band bottom), under the conditions of growth that favour the defect most, with a chemical potential, counted from the element at 0 K, of −1.02 eV for Bi, in equilibrium with solid AgSe₂ (structure by analogy). Under the conditions that favour it least, it costs 0.58 eV more. Where the energy is below zero, the defect would form until it had moved the Fermi level.", "At a charge of −1 or above, the vacancy's holes can bond the anions around it in many ways. So further starting structures brought those anions together, or moved one towards the empty site. The most promising new structures, if any, were also relaxed in r²SCAN, and count where it finds them clearly lower. A still lower one isn't ruled out. (+1/−3) lies inside r²SCAN's own valence band, and is in the gap only if it really stays put while that edge moves to HSE06's.", "The remaining notes are on the crystal's structure and ground state.", "Learned potentials relaxed some other structures of this formula and put them higher, and DFT didn't calculate them, so one may still be lower."]}, "run_times": {"this_property": ["Our DFT code, HSE06 single point with band energies (4 atoms, 196 k-points, bands at 7 k-points): 74 s on 16 vCPUs (AMD EPYC).", "Our DFT code, HSE06 single point (4 atoms, 196 k-points): 22 s on 16 vCPUs (AMD EPYC).", "Our DFT code, r²SCAN single point with band energies (4 atoms, 196 k-points, bands at 4 k-points): 7 s on 4 vCPUs (AMD EPYC).", "Our DFT code, r²SCAN DFPT Γ-point phonons, permittivity and Born charges with their ground state (4 atoms, 256 k-points, 1,372-point k-mesh for the density and further k-points of its own for the field's response): 45 s on 16 vCPUs (AMD EPYC).", "pydefect, finite-size charge corrections, 20 runs: 2 to 3 s each on 4 vCPUs, summing to 42 s.", "Its runs, timed or not, include those on the perfect crystal, and any on an element, but not those behind its hull of competing phases."]}}